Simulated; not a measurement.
{"formula": "Gd5Ru19P12", "space_group": "P-62m", "property": "Mössbauer parameters", "of": {"nucleus": "155Gd"}, "method": {"name": "r²SCAN", "program": "dft", "known_error": "In our tests its isomer shifts missed 17 measured ones by 0.02 mm/s on average, of a range of 0.7."}, "notes": ["The parameters are for atoms at rest. Velocities are for the γ ray of 86.5 keV. The coupling is eQVzz, for the ground level's tabulated quadrupole moment Q of +1270 mb (Stone, IAEA, INDC(NDS)-0833, 2021). A site's number counts its element's sites in the structure's order.", "The isomer shift is against a source in SmPd₃, from the density at the nucleus by a straight line that is fitted to the measured shifts of 17 sites. Thirteen of those sites are in closely related silicides, and none is in an oxide. In our tests on three metals, Vzz was 0.4 to 1.6 times the measured one.", "Spin–orbit coupling is left out, which can move the gradients at and beside Gd. In our tests it moved some heavy elements' by next to nothing, and Bi's in Bi₂Se₃ by over half.", "The gradients are those of the magnetic state, whose order, uneven filling of the orbitals or slight distortion can give a site a gradient or an asymmetry that the structure's symmetry forbids.", "The remaining notes are on the crystal's structure and ground state.", "r²SCAN can choose the wrong magnetic order in a metal."], "caution": "The crystal's structure or ground state is in some doubt; see the notes after the results.", "values": {"sites": {"Gd1": {"isomer_shift_mm_per_s": 0.54, "quadrupole_coupling_mm_per_s": 0.33, "Vzz_1e21_V_per_m2": 0.75, "asymmetry": 0, "Vzz_axis": "along c"}, "Gd2": {"isomer_shift_mm_per_s": 0.52, "quadrupole_coupling_mm_per_s": -2.11, "Vzz_1e21_V_per_m2": -4.79, "asymmetry": 0.65, "Vzz_axis": "at right angles to c (towards a neighbouring Ru)"}}, "mean_isomer_shift_mm_per_s": 0.53}, "structure": {"cell": {"a": 12.477, "c": 3.973}, "sites": [["Gd", "2c", "1/3", "2/3", 0], ["Gd", "3g", 0.1835, 0, 0.5], ["Ru", "1a", 0, 0, 0], ["Ru", "3f", 0.5548, 0, 0], ["Ru", "3g", 0.7163, 0, 0.5], ["Ru", "6j", 0.185, 0.8072, 0], ["Ru", "6k", 0.1251, 0.4922, 0.5], ["P", "3f", 0.3739, 0, 0], ["P", "3f", 0.8141, 0, 0], ["P", "6k", 0.1716, 0.6949, 0.5]], "relaxed_in": "r²SCAN", "starting_structure": "a calculated one from the Materials Project"}, "ground_state": {"method": "r²SCAN", "program": "dft", "energy_above_hull_meV_per_atom": 0, "magnetic_order": "ferrimagnetic", "kind_of_order_is_decided_in_this_method": false}, "notes_on_the_results": {"notes": ["No hyperfine field is given, since in our tests at Eu and Gd its contact part was 3 to 8 times the whole measured field.", "The remaining notes are on the crystal's structure and ground state.", "The magnetic order is undecided, since the lowest states are too close to rank with confidence."]}, "run_times": {"this_property": ["r²SCAN single point with electric field gradients, with its SCF unconverged (36 atoms, 325 k-points, spin-polarised): 51 min on 16 vCPUs (Intel Xeon).", "r²SCAN single point with electric field gradients, 2 runs (36 atoms, spin-polarised): 18 min (325 k-points) and 18 min (176 k-points) on 16 vCPUs (Intel Xeon).", "r²SCAN single point with electric field gradients (36 atoms, 176 k-points, spin-polarised): 13 min on 32 vCPUs (Intel Xeon).", "Together these used 30 vCPU-hours."]}}